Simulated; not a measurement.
{"formula": "La2IrAu3Ga4", "space_group": "P-4m2", "property": "plasma frequency and Fermi velocity", "method": {"name": "r²SCAN", "program": "The DFT code and BoltzTraP2 26.3.1", "known_error": "In our tests on 28 metals, its plasma frequencies missed the measured ones by 13% in the median and were mostly too high, most of all in the magnets Fe and FeSn, at 1.7 and 2.6 times the measured."}, "notes": ["BoltzTraP2 interpolated the bands from 252 irreducible k-points. The sums over the Fermi surface are at 300 K, without spin–orbit coupling. The plasma frequency is Drude's, unscreened. All electrons are taken to have one mean free path λ, which isn't calculated. Correlations that make electrons heavier are left out."], "structure": {"cell": {"a": 4.381, "c": 10.561}, "sites": [["La", "2g", 0, 0.5, 0.249], ["Ir", "1a", 0, 0, 0], ["Au", "1b", 0.5, 0.5, 0], ["Au", "2g", 0, 0.5, 0.6347], ["Ga", "1c", 0.5, 0.5, 0.5], ["Ga", "1d", 0, 0, 0.5], ["Ga", "2g", 0, 0.5, 0.8762]], "relaxed_in": "r²SCAN", "starting_structure": "a calculated one from the Alexandria database"}, "values": {"plasma_frequency_eV": 4.03, "rms_fermi_velocity_1e5_m_per_s": 5.19, "resistivity_times_mean_free_path_1e-16_ohm_m2": 16.2, "lowest_plasma_frequency_eV": 1.73, "highest_plasma_frequency_eV": 4.78, "resistivity_times_mean_free_path_along_best_axis_1e-16_ohm_m2": 11.5, "resistivity_times_mean_free_path_along_worst_axis_1e-16_ohm_m2": 83.7}, "ground_state": {"method": "r²SCAN", "program": "dft", "energy_above_hull_meV_per_atom": 38, "magnetic_order": "none"}, "notes_on_the_results": {"notes": ["The plasma frequency is 4.78 eV in the ab plane and 1.73 along c, with a root mean square of 4.03. On their own k-mesh, these sums have 0.47 states per eV and atom at the Fermi level.", "The resistivity times λ is 11.5 × 10⁻¹⁶ Ω m² in the ab plane and 83.7 along c, with a harmonic mean of 16.2."]}, "run_times": {"this_property": ["r²SCAN single point with band energies (10 atoms, 256 k-points, bands at 50 k-points): 34 s on 4 vCPUs (AMD EPYC).", "r²SCAN single point with band energies, 4 runs (10 atoms, 256 k-points): from 10 s (bands at 105 k-points) to 37 s (bands at 320 k-points) on 16 vCPUs (AMD EPYC), summing to 1.7 min.", "BoltzTraP2, band interpolation and Boltzmann transport, 3 runs (10 atoms, 7 bands): from 4 s (252 irreducible k-points) to 5 s (105 irreducible k-points) on 4 vCPUs (AMD EPYC), summing to 14 s.", "Together these used 30 vCPU-minutes."]}}